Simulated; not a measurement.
{"formula": "PrMn7O12", "space_group": "R-3", "property": "electric field gradients and quadrupole couplings", "method": {"name": "r²SCAN+U (U = 1.7 eV on Mn)", "program": "our DFT code", "known_error": "In our tests on 74 crystals, none a known magnet or with a U, 83 quadrupole couplings lay typically 10% from the measured ones, but small ones can be far off, and in four salts with nearly degenerate d orbitals Fe's Mössbauer splittings were mostly 1.6 to 3 times too large."}, "notes": ["The gradients are for atoms at rest. Vzz is the tensor's principal value of largest size. A coupling is the size of eQVzz/h, for the isotope's tabulated quadrupole moment Q (Stone, IAEA, INDC(NDS)-0833, 2021). A site's number counts its element's sites in the structure's order.", "The gradients are those of the magnetic state, whose order, uneven filling of the orbitals or slight distortion can give a site a gradient or an asymmetry that the structure's symmetry forbids. Where it makes a site's atoms differ, the largest is given. An NQR line leaves out the hyperfine field of that order, which would split it.", "In our tests on five metals of lanthanides with 4f in the core, each relaxed in both codes, our DFT code's and VASP's gradients at atoms other than the lanthanide and Pt differed by up to a quarter, and small ones and their asymmetries by more.", "Any hyperfine field from the 4f moments of Pr is left out.", "The remaining notes are on the crystal's structure and ground state.", "Pr is calculated as trivalent, with its 4f electrons held in the core, so their moment and levels are left out. Its PAW file is pslibrary's, regenerated with an added f projector that was set by agreement with VASP.", "r²SCAN+U can choose the wrong magnetic order, or give one to a crystal that really has none."], "caution": "Some of these results are doubtful; see the notes after them.", "structure": {"cell": {"a": 10.593, "c": 6.457}, "sites": [["Pr", "3a", 0, 0, 0], ["Mn", "3b", 0, 0, 0.5], ["Mn", "9d", 0.5, 0, 0.5], ["Mn", "9e", 0.5, 0, 0], ["O", "18f", 0.0105, 0.1558, 0.6751], ["O", "18f", 0.0468, 0.2661, 0.0854]], "relaxed_in": "r²SCAN+U (U = 1.7 eV on Mn)", "starting_structure": "a calculated one from the Materials Project"}, "values": {"sites": {"Pr": {"Vzz_1e21_V_per_m2": null}, "Mn1": {"Vzz_1e21_V_per_m2": -0.11, "asymmetry": 0.0, "Vzz_axis": "along c", "isotope": "55Mn", "quadrupole_coupling_size_MHz": 0.879, "highest_NQR_line_MHz": 0.264}, "Mn2": {"Vzz_1e21_V_per_m2": 1.15, "asymmetry": 0.83, "Vzz_axis": "towards a neighbouring O", "isotope": "55Mn", "quadrupole_coupling_size_MHz": 9.15, "highest_NQR_line_MHz": 2.49}, "Mn3": {"Vzz_1e21_V_per_m2": 10.2, "asymmetry": 0.31, "Vzz_axis": "at 90° to its shortest bond (to O)", "isotope": "55Mn", "quadrupole_coupling_size_MHz": 81.2, "highest_NQR_line_MHz": 23.9}, "O1": {"Vzz_1e21_V_per_m2": -6.84, "asymmetry": 0.53, "isotope": "17O", "quadrupole_coupling_size_MHz": 4.23, "highest_NQR_line_MHz": 1.21}, "O2": {"Vzz_1e21_V_per_m2": -6.45, "asymmetry": 0.44, "isotope": "17O", "quadrupole_coupling_size_MHz": 3.99, "highest_NQR_line_MHz": 1.16}}}, "ground_state": {"method": "r²SCAN+U", "program": "our DFT code", "energy_above_hull_meV_per_atom": 12, "magnetic_order_without_4f_moments": "ferromagnetic", "kind_of_order_is_decided_in_this_method": false}, "notes_on_the_results": {"notes": ["In 10²¹ V/m², Vzz comes out as −2.38 (asymmetry 0.00) at Pr. That isn't given as a value, since the 4f electrons are frozen as a round shell, which leaves out their own gradient.", "At Mn1, a coarser mesh of k-points changes the gradient by 12%.", "At Mn2, a coarser mesh of k-points changes the gradient by 9%.", "By Löwdin's projections, Mn1's d orbitals hold 5.00 electrons, and dxy + dx²−y² − (dxz + dyz)/2 − dz² is −0.02, with z along the axis of Vzz; Mn2's d orbitals hold 5.06 electrons, and dxy + dx²−y² − (dxz + dyz)/2 − dz² is +0.14, with z along the axis of Vzz; Mn3's d orbitals hold 5.02 electrons, and dxy + dx²−y² − (dxz + dyz)/2 − dz² is −0.21, with z along the axis of Vzz. These counts move charge from anions to cations, so they compare only between sites with like neighbours, and to about 0.03 electron. A positive imbalance makes Vzz more positive, but uneven p orbitals, which aren't counted, often outweigh it.", "At O1 and O2, a coarser mesh of k-points may change the gradient by up to a quarter, or by 0.04 × 10²¹ V/m² where it is small.", "Where the asymmetry is near 1, Vzz's sign and axis say little.", "The remaining notes are on the crystal's structure and ground state.", "The Mn ions lie on a symmetry axis and, by a rough count from the net moment, may have their d level partly filled, and no run started from a Jahn–Teller distortion that alternates from ion to ion. So r²SCAN+U could have missed a gap that needs such a distortion, or an order of the orbitals or charges.", "The electrons with a U may settle in several states, and this is the lowest that a search found in this cell.", "The crystal comes out as a metal with its U, which suits insulators: a U favours moments, and an order of charges or orbitals that would open a gap can be missed."]}, "run_times": {"this_property": ["Our DFT code, r²SCAN+U single point with electric field gradients, 2 runs (20 atoms, spin-polarised): 32 s (8×8×8 k-mesh) and 84 s (864 k-points) on 16 vCPUs (AMD EPYC).", "Our DFT code, r²SCAN+U single point (20 atoms, 8×8×8 k-mesh, spin-polarised): 58 s on 16 vCPUs (AMD EPYC).", "Together these used 46 vCPU-minutes."]}}